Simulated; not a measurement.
{"material": "amorphous Ge₅₀Se₅₀", "family": "selector and phase-change alloys", "design": {"base": "Ge", "second": "Se", "second_percent": 50, "third": null, "third_percent": 0, "fourth": null, "fourth_percent": 0}, "nominal_atomic_percent": {"Ge": 50.0, "Se": 50.0}, "method": "One cell of this glass, which learned potentials quenched from the melt and DFT then relaxed. One cell's values scatter about the glass's. The melts were cooled under a load, which was chosen to bring six trial glasses near their measured densities. So fast a quench leaves more disorder than a real glass has, and the composition may really crystallise or unmix. VASP then calculated the cells in r²SCAN+rVV10 at one k-point, without spin. A cell counts as relaxed if no force is over 0.15 eV/Å. A learned potential proposes how the ions follow a strain or a field, and directions in which it slides are pinned. That can leave one cell's modulus a fifth too high. The moduli are Voigt's averages, an upper bound. Neighbours are counted within 0.4 Å of the sum of their covalent radii but not across four-membered rings, and their means are over the atoms. The mean bond length averages each kind of bond's median. The formation energy is from the elements' crystals and molecules, whose runs had their own cutoff and k-meshes, with no correction. The electrons' responses are plain r²SCAN's. The spectrum is of independent electrons on a finer mesh, with the empty bands raised by HSE06's shift. Tauc's line is fitted where α is 100,000 to 400,000 per cm. The index is at 1550 nm, from that spectrum alone. The index leaves out the defects' absorption, below the Tauc gap or under 0.25 eV in r²SCAN. A nearly gapless cell's index can be a fifth from the others'.", "check_against_measurements": {"summary": "Against measurements on chalcogenide films and glasses, this method's mean error, and its root-mean-square error in a change, were: density 3% low and 4% (32 cases, and 1 with no value); Young's modulus 14% low and 20% (32 cases); index 7% high and 11% (18 cases); dielectric constant κ 4% high and 24% (8 cases, and 2 with no value); Tauc gap 22% low and 29% (27 cases). Over amorphous materials of all sorts, they were 1% high and 2% for 50 bond lengths, and 1% high and 13% for 53 coordination numbers. Between like materials the Tauc gap did no better than predicting no change. There were too few cases to judge dielectric constant κ. No formation energy or thermal conductivity was compared.", "properties": {"density": {"bar": "met", "least_change_taken_as_resolved": "10%"}, "Young's modulus": {"bar": "missed, with an error in a change of 20%, against a bar of 13% and 44% for predicting no change", "least_change_taken_as_resolved": "22%"}, "refractive index": {"bar": "missed, with an error in a change of 11%, against a bar of 3.5% and 22% for predicting no change", "least_change_taken_as_resolved": "13%"}, "mean bond length": {"bar": "missed, with an error in a change of 2.7% among films, against a bar of 2% and 22% for predicting no change", "least_change_taken_as_resolved": "4%"}, "mean coordination number": {"bar": "missed, with an error in a change of 13% (15% among films), against a bar of 10% and 69% for predicting no change", "least_change_taken_as_resolved": "17%"}}, "failed": {"Tauc gap, between like materials": "an error in a change of 29%, against a bar of 9% and 24% for predicting no change"}}, "atoms_in_the_cell": {"Ge": 50, "Se": 50}, "density_g_per_cm3": 4.735, "youngs_modulus_gpa": 28.737, "mean_coordination": 3.08, "mean_bond_length_angstrom": 2.494, "formation_energy_ev_per_atom": -0.119, "static_dielectric_constant": 20.112, "refractive_index": 3.467, "tauc_gap_ev": 0.811, "bulk_modulus_gpa": 22.087, "shear_modulus_gpa": 11.198, "electronic_dielectric_constant": 10.739, "hse06_gap_between_levels_at_gamma_ev": 1.047, "failures": [], "structure_from_the_learned_potential": {"cubic_cell_side_angstrom": 13.81, "positions_angstrom": {"Ge": [[7.139, 7.591, 7.923], [4.423, 0.98, 0.726], [1.347, 11.3, 4.884], [3.977, 6.361, 10.981], [9.732, 8.074, 10.934], [4.029, 11.151, 1.908], [0.268, 5.824, 11.647], [11.958, 11.934, 3.996], [2.956, 12.175, 7.565], [0.644, 9.636, 2.179], [4.456, 3.411, 1.27], [11.226, 1.469, 5.074], [5.456, 2.479, 5.709], [9.097, 2.848, 7.898], [12.498, 0.117, 8.112], [13.096, 8.395, 13.372], [9.767, 12.301, 9.209], [3.652, 5.295, 7.015], [6.532, 4.985, 12.353], [13.047, 11.826, 11.517], [5.262, 11.743, 8.313], [1.216, 13.416, 8.877], [6.348, 10.201, 1.956], [11.724, 9.857, 5.675], [10.837, 4.963, 13.523], [6.193, 13.52, 3.598], [5.636, 12.786, 11.709], [11.172, 6.032, 6.946], [11.922, 8.61, 9.738], [11.942, 0.74, 1.158], [7.226, 8.973, 10.34], [2.517, 4.846, 0.523], [1.516, 4.791, 4.489], [3.84, 13.482, 2.792], [7.35, 10.992, 11.921], [10.398, 0.905, 11.354], [3.22, 12.402, 12.377], [11.527, 7.305, 3.15], [8.179, 0.077, 0.785], [5.105, 6.85, 1.193], [3.787, 8.45, 8.121], [4.23, 3.305, 3.7], [7.271, 3.95, 6.56], [7.052, 10.968, 6.667], [11.323, 3.914, 8.281], [8.886, 4.376, 11.486], [10.372, 3.725, 3.522], [13.14, 4.644, 0.906], [0.422, 3.131, 9.453], [8.971, 6.992, 6.239]], "Se": [[8.639, 10.155, 8.51], [4.754, 9.964, 9.904], [12.591, 2.854, 2.464], [6.275, 0.972, 12.907], [12.017, 5.366, 4.735], [6.638, 7.977, 2.702], [2.386, 0.564, 13.318], [6.498, 4.637, 1.008], [13.025, 13.459, 5.691], [0.185, 12.106, 2.615], [12.843, 0.306, 11.766], [1.125, 5.942, 2.24], [13.49, 8.65, 4.359], [1.572, 11.653, 10.696], [2.85, 13.162, 5.407], [1.977, 9.993, 7.371], [1.416, 5.259, 9.504], [6.228, 0.259, 5.937], [10.708, 7.468, 13.126], [3.742, 2.836, 7.262], [7.357, 1.562, 2.598], [12.126, 11.062, 9.326], [12.264, 10.722, 13.398], [9.765, 8.579, 4.568], [13.224, 2.622, 7.286], [3.027, 10.411, 13.664], [6.026, 5.368, 8.07], [12.705, 7.751, 7.601], [12.064, 3.519, 10.565], [2.894, 9.688, 3.452], [5.847, 13.706, 9.556], [4.055, 5.582, 4.451], [8.001, 10.198, 0.223], [9.65, 5.375, 1.796], [5.678, 8.848, 6.359], [8.038, 2.538, 10.024], [0.884, 3.397, 13.302], [2.089, 1.566, 9.953], [9.899, 1.755, 13.725], [4.543, 4.018, 11.519], [9.304, 6.005, 9.697], [7.542, 11.525, 3.547], [5.941, 7.347, 12.53], [2.002, 2.519, 3.663], [0.161, 8.409, 10.965], [8.054, 5.314, 4.786], [9.431, 12.203, 11.659], [2.356, 6.787, 12.87], [9.55, 0.802, 6.791], [10.467, 13.73, 3.159]]}}, "structure_relaxed_by_dft": {"cubic_cell_side_angstrom": 13.853, "positions_angstrom": {"Ge": [[7.224, 7.702, 7.863], [4.424, 0.986, 0.77], [1.293, 11.185, 4.904], [3.958, 6.297, 11.028], [9.815, 8.144, 10.944], [4.043, 11.218, 1.973], [0.301, 5.808, 11.719], [12.103, 12.023, 4.073], [3.003, 12.179, 7.6], [0.706, 9.679, 2.024], [4.395, 3.409, 1.326], [11.237, 1.512, 5.103], [5.41, 2.501, 5.759], [9.105, 2.876, 7.918], [12.578, 0.154, 8.112], [13.084, 8.317, 13.345], [9.945, 12.301, 9.237], [3.688, 5.352, 7.105], [6.523, 4.951, 12.443], [13.131, 11.848, 11.57], [5.318, 11.86, 8.378], [1.269, 13.482, 8.892], [6.346, 10.26, 2.012], [11.912, 9.795, 5.588], [10.762, 4.803, 13.465], [6.16, 13.58, 3.687], [5.564, 12.854, 11.771], [11.234, 6.076, 6.837], [12.052, 8.528, 9.668], [11.908, 0.7, 1.144], [7.281, 9.033, 10.325], [2.449, 4.822, 0.597], [1.569, 5.038, 4.597], [3.809, 13.555, 2.847], [7.312, 11.067, 11.919], [10.342, 0.875, 11.404], [3.182, 12.475, 12.496], [11.558, 7.182, 3.0], [8.159, 0.0, 0.905], [5.103, 6.898, 1.164], [3.913, 8.508, 8.077], [4.198, 3.366, 3.771], [7.269, 3.969, 6.568], [7.143, 11.147, 6.739], [11.318, 3.993, 8.223], [8.848, 4.44, 11.511], [10.343, 3.637, 3.451], [13.051, 4.762, 0.929], [0.411, 3.155, 9.518], [9.027, 7.044, 6.146]], "Se": [[8.743, 10.196, 8.518], [4.827, 9.991, 9.911], [12.565, 2.829, 2.391], [6.33, 0.943, 13.019], [12.064, 5.284, 4.673], [6.693, 8.009, 2.662], [2.334, 0.584, 13.456], [6.455, 4.627, 1.052], [13.135, 13.671, 5.661], [0.235, 12.128, 2.611], [12.846, 0.279, 11.779], [1.248, 6.063, 2.296], [13.53, 8.577, 4.142], [1.613, 11.682, 10.753], [2.849, 13.037, 5.376], [2.008, 9.976, 7.504], [1.517, 5.243, 9.58], [6.189, 0.286, 6.034], [10.684, 7.334, 13.084], [3.752, 2.882, 7.362], [7.38, 1.559, 2.701], [12.266, 11.044, 9.378], [12.32, 10.691, 13.416], [9.88, 8.578, 4.434], [13.276, 2.68, 7.328], [3.118, 10.439, 13.742], [6.083, 5.474, 8.062], [12.905, 7.649, 7.519], [12.049, 3.692, 10.493], [2.87, 9.693, 3.455], [5.637, 0.027, 9.653], [4.157, 5.654, 4.56], [7.907, 10.241, 0.205], [9.631, 5.324, 1.728], [5.749, 9.056, 6.307], [8.076, 2.561, 10.089], [0.778, 3.436, 13.378], [2.092, 1.58, 10.009], [9.842, 1.688, 13.797], [4.539, 3.953, 11.615], [9.265, 6.049, 9.734], [7.523, 11.577, 3.635], [6.026, 7.316, 12.546], [1.929, 2.696, 3.813], [0.204, 8.398, 11.0], [8.084, 5.288, 4.769], [9.452, 12.259, 11.695], [2.384, 6.761, 12.965], [9.64, 0.781, 6.916], [10.498, 13.753, 3.224]]}}, "run_times": ["melt and quench on a learned NEP in LAMMPS, and an anneal on PET-MAD-S 1.6, 6 runs (100 atoms): 1,397 to 1,467 s each on 4 vCPUs (AMD EPYC).", "r²SCAN+rVV10 relaxation in VASP, 6 runs (100 atoms): 383 to 1,181 s each on 16 vCPUs (AMD EPYC, Intel Xeon).", "r²SCAN response to a field in VASP, 4 runs (100 atoms): 1,326 to 2,323 s each on 16 vCPUs (AMD EPYC, Intel Xeon).", "r²SCAN+rVV10 force constants in VASP, 4 runs (100 atoms): 348 to 622 s each on 16 vCPUs (AMD EPYC, Intel Xeon).", "r²SCAN+rVV10 elastic constants in VASP, 6 runs (100 atoms): 581 to 1,309 s each on 16 vCPUs (Intel Xeon).", "HSE06 levels in VASP, 4 runs (100 atoms): 147 to 205 s each on 16 vCPUs (AMD EPYC, Intel Xeon).", "r²SCAN optical spectrum in VASP, 4 runs (100 atoms): 354 to 462 s each on 16 vCPUs (AMD EPYC, Intel Xeon)."]}